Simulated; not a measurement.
{"series": "Crystals in I4/mmm with 2 As, 2 Ru and 1 X in the primitive cell: Hall coefficients", "what_changes": "the element X, and at times its site or the structure's type", "about": "These values are gathered from the members' own records, and the series may have further members that aren't given here. A pair of members is compared in the methods that have both. The methods disagree on it if two put it in opposite orders, each by more than any stated margin, and it's otherwise too close to tell if one is within that margin. Signs are counted likewise. A percentage is null where the mean size is within the margin. Agreement between methods doesn't show that they're right.", "quantities": [{"quantity": "the mean weak-field Hall coefficient at 295 K, for equal mean free paths, in 1e-10 m³/C", "methods_and_checks": ["Plane-wave PAW DFT, on perfect crystals at zero pressure, some of which may really be disordered, or stable only at another pressure or temperature. The main method is r²SCAN. Every method takes the main one's 0 K lattice. The transport is semiclassical, and the scattering isn't calculated: all states are assumed to have equal paths. The mean is a third of the Hall tensor's trace, and is negative for electrons. Our Hall coefficients missed their lab check, which was fixed beforehand for equal paths. In 15 nonmagnetic compounds at room temperature, two of them silicides and none an aluminide, the main method's differed from the measured ones by a median 59%, with one sign wrong, and 5 of 14 elements' signs were wrong too. For equal times the compounds' differed by 57%, with no sign wrong. With the phonons' own scattering they differed by 39%, with no sign wrong, in the 14 that gave a value. Most of the measurements are of films or were read off figures, and three doubtful ones were left out. Other studies of three of our worst misses, which we looked for only afterwards, differ from those used by up to tenfold and lie nearer to ours, so these figures may overstate our errors up to twofold."], "members": [{"member": "CaRu2As2 (I4/mmm)", "note": "In HSE06 the program warned of a possible lower state, with a gap or unpaired spins, though true metals can get that warning too. None was searched for. In r²SCAN its bands' parts of the mean Hall coefficient for equal paths nearly cancel, so unequal scattering could change even its sign.", "r²SCAN": 0.233, "PBEsol": 0.116, "LAK": 0.279, "HSE06": 0.312, "r²SCAN with spin–orbit coupling": 0.242}, {"member": "SrRu2As2 (I4/mmm)", "note": "The mean Hall coefficient's sign depends on the scattering: r²SCAN's for equal paths is the opposite of that for equal times, and so may be wrong. In r²SCAN its bands' parts of the mean Hall coefficient for equal paths nearly cancel, so unequal scattering could change even its sign.", "r²SCAN": 1.16, "PBEsol": 0.805, "LAK": 1.38, "HSE06": -0.73, "r²SCAN with spin–orbit coupling": 1.07}, {"member": "CsRu2As2 (I4/mmm)", "note": "In HSE06 the program warned of a possible lower state, with a gap or unpaired spins, though true metals can get that warning too. None was searched for. In r²SCAN its ρλ differs 4.4-fold between directions, so a polycrystal's Hall coefficient can lie far from this mean.", "r²SCAN": 4.29, "PBEsol": 3.95, "LAK": 4.87, "HSE06": 5.74, "r²SCAN with spin–orbit coupling": 4.7}, {"member": "BaRu2As2 (I4/mmm)", "r²SCAN": 2.79, "PBEsol": 2.44, "LAK": 2.87, "HSE06": 2.06, "r²SCAN with spin–orbit coupling": 2.64}, {"member": "LaRu2As2 (I4/mmm)", "note": "In r²SCAN its bands' parts of the mean Hall coefficient for equal paths nearly cancel, so unequal scattering could change even its sign. In r²SCAN its ρλ differs 2.4-fold between directions, so a polycrystal's Hall coefficient can lie far from this mean.", "r²SCAN": -0.486, "PBEsol": -0.593, "LAK": -0.352, "HSE06": -0.19, "r²SCAN with spin–orbit coupling": -0.484}], "agreement": {"margin": 0.05, "all methods": {"on_each_member's_sign": {"agree": 4, "disagree": 1}, "on_each_pair's_order": {"agree": 8, "disagree": 2}}, "PBEsol against r²SCAN": {"on_each_member's_sign": {"agree": 5, "disagree": 0}, "on_each_pair's_order": {"agree": 10, "disagree": 0}, "mean_difference": -0.254, "mean_absolute_difference_as_percent_of_the_mean_size": 14.2, "mean_absolute_difference_in_changes_between_members_as_percent_of_their_mean_size": 6.0}, "LAK against r²SCAN": {"on_each_member's_sign": {"agree": 5, "disagree": 0}, "on_each_pair's_order": {"agree": 10, "disagree": 0}, "mean_difference": 0.212, "mean_absolute_difference_as_percent_of_the_mean_size": 11.8, "mean_absolute_difference_in_changes_between_members_as_percent_of_their_mean_size": 10.0}, "HSE06 against r²SCAN": {"on_each_member's_sign": {"agree": 4, "disagree": 1}, "on_each_pair's_order": {"agree": 8, "disagree": 2}, "mean_difference": -0.159, "mean_absolute_difference_as_percent_of_the_mean_size": 49.6, "mean_absolute_difference_in_changes_between_members_as_percent_of_their_mean_size": 63.6}, "r²SCAN with spin–orbit coupling against r²SCAN": {"on_each_member's_sign": {"agree": 5, "disagree": 0}, "on_each_pair's_order": {"agree": 10, "disagree": 0}, "mean_difference": 0.0362, "mean_absolute_difference_as_percent_of_the_mean_size": 7.4, "mean_absolute_difference_in_changes_between_members_as_percent_of_their_mean_size": 10.1}}}, {"quantity": "the mean weak-field Hall coefficient at 295 K, for equal relaxation times, in 1e-10 m³/C", "methods_and_checks": ["Plane-wave PAW DFT, on perfect crystals at zero pressure, some of which may really be disordered, or stable only at another pressure or temperature. The main method is r²SCAN. Every method takes the main one's 0 K lattice. The transport is semiclassical, and the scattering isn't calculated: all states are assumed to have equal times. The mean is a third of the Hall tensor's trace, and is negative for electrons. Our Hall coefficients missed their lab check, which was fixed beforehand for equal paths. In 15 nonmagnetic compounds at room temperature, two of them silicides and none an aluminide, the main method's differed from the measured ones by a median 59%, with one sign wrong, and 5 of 14 elements' signs were wrong too. For equal times the compounds' differed by 57%, with no sign wrong. With the phonons' own scattering they differed by 39%, with no sign wrong, in the 14 that gave a value. Most of the measurements are of films or were read off figures, and three doubtful ones were left out. Other studies of three of our worst misses, which we looked for only afterwards, differ from those used by up to tenfold and lie nearer to ours, so these figures may overstate our errors up to twofold."], "members": [{"member": "CaRu2As2 (I4/mmm)", "note": "In HSE06 the program warned of a possible lower state, with a gap or unpaired spins, though true metals can get that warning too. None was searched for. In r²SCAN its bands' parts of the mean Hall coefficient for equal paths nearly cancel, so unequal scattering could change even its sign.", "r²SCAN": 2.0, "PBEsol": 1.99, "LAK": 1.97, "HSE06": 1.86, "r²SCAN with spin–orbit coupling": 2.02}, {"member": "SrRu2As2 (I4/mmm)", "note": "The mean Hall coefficient's sign depends on the scattering: r²SCAN's for equal paths is the opposite of that for equal times, and so may be wrong. In r²SCAN its bands' parts of the mean Hall coefficient for equal paths nearly cancel, so unequal scattering could change even its sign.", "r²SCAN": -0.233, "PBEsol": -0.375, "LAK": 0.084, "HSE06": -1.23, "r²SCAN with spin–orbit coupling": -0.444}, {"member": "CsRu2As2 (I4/mmm)", "note": "In HSE06 the program warned of a possible lower state, with a gap or unpaired spins, though true metals can get that warning too. None was searched for. In r²SCAN its ρλ differs 4.4-fold between directions, so a polycrystal's Hall coefficient can lie far from this mean.", "r²SCAN": 1.8, "PBEsol": 1.3, "LAK": 3.12, "HSE06": 4.69, "r²SCAN with spin–orbit coupling": 2.96}, {"member": "BaRu2As2 (I4/mmm)", "r²SCAN": 0.707, "PBEsol": 0.735, "LAK": 0.823, "HSE06": -0.159, "r²SCAN with spin–orbit coupling": 0.797}, {"member": "LaRu2As2 (I4/mmm)", "note": "In r²SCAN its bands' parts of the mean Hall coefficient for equal paths nearly cancel, so unequal scattering could change even its sign. In r²SCAN its ρλ differs 2.4-fold between directions, so a polycrystal's Hall coefficient can lie far from this mean.", "r²SCAN": -0.12, "PBEsol": -0.217, "LAK": 0.215, "HSE06": 0.638, "r²SCAN with spin–orbit coupling": -0.069}], "agreement": {"margin": 0.05, "all methods": {"on_each_member's_sign": {"agree": 2, "disagree": 3}, "on_each_pair's_order": {"agree": 8, "disagree": 2}}, "PBEsol against r²SCAN": {"on_each_member's_sign": {"agree": 5, "disagree": 0}, "on_each_pair's_order": {"agree": 10, "disagree": 0}, "mean_difference": -0.144, "mean_absolute_difference_as_percent_of_the_mean_size": 16.0, "mean_absolute_difference_in_changes_between_members_as_percent_of_their_mean_size": 18.6}, "LAK against r²SCAN": {"on_each_member's_sign": {"agree": 3, "disagree": 2}, "on_each_pair's_order": {"agree": 9, "disagree": 1}, "mean_difference": 0.412, "mean_absolute_difference_as_percent_of_the_mean_size": 43.6, "mean_absolute_difference_in_changes_between_members_as_percent_of_their_mean_size": 45.7}, "HSE06 against r²SCAN": {"on_each_member's_sign": {"agree": 3, "disagree": 2}, "on_each_pair's_order": {"agree": 8, "disagree": 2}, "mean_difference": 0.329, "mean_absolute_difference_as_percent_of_the_mean_size": 116.3, "mean_absolute_difference_in_changes_between_members_as_percent_of_their_mean_size": 147.2}, "r²SCAN with spin–orbit coupling against r²SCAN": {"on_each_member's_sign": {"agree": 5, "disagree": 0}, "on_each_pair's_order": {"agree": 9, "disagree": 1}, "mean_difference": 0.222, "mean_absolute_difference_as_percent_of_the_mean_size": 31.5, "mean_absolute_difference_in_changes_between_members_as_percent_of_their_mean_size": 44.0}}}, {"quantity": "the transverse magnetoresistance at 295 K, in 10 T and for a path of 10 nm, in %", "methods_and_checks": ["Plane-wave PAW DFT, on perfect crystals at zero pressure, some of which may really be disordered, or stable only at another pressure or temperature. The main method is r²SCAN. Every method takes the main one's 0 K lattice. The transport is semiclassical, and the scattering isn't calculated: all states are assumed to have equal paths. It's a mean over three axes at right angles, and has no lab check."], "members": [{"member": "CaRu2As2 (I4/mmm)", "note": "In HSE06 the program warned of a possible lower state, with a gap or unpaired spins, though true metals can get that warning too. None was searched for.", "r²SCAN": 0.39, "PBEsol": 0.41, "LAK": 0.38, "HSE06": 0.35, "r²SCAN with spin–orbit coupling": 0.37}, {"member": "SrRu2As2 (I4/mmm)", "r²SCAN": 0.46, "PBEsol": 0.47, "LAK": 0.45, "HSE06": 0.36, "r²SCAN with spin–orbit coupling": 0.42}, {"member": "CsRu2As2 (I4/mmm)", "note": "In HSE06 the program warned of a possible lower state, with a gap or unpaired spins, though true metals can get that warning too. None was searched for.", "r²SCAN": 1.3, "PBEsol": 0.98, "LAK": 1.4, "HSE06": 1.4, "r²SCAN with spin–orbit coupling": 0.93}, {"member": "BaRu2As2 (I4/mmm)", "r²SCAN": 0.43, "PBEsol": 0.43, "LAK": 0.45, "HSE06": 0.43, "r²SCAN with spin–orbit coupling": 0.39}, {"member": "LaRu2As2 (I4/mmm)", "r²SCAN": 0.46, "PBEsol": 0.49, "LAK": 0.49, "HSE06": 0.51, "r²SCAN with spin–orbit coupling": 0.43}], "agreement": {"margin": 0.01, "all methods": {"on_each_member's_sign": {"agree": 5, "disagree": 0}, "on_each_pair's_order": {"agree": 7, "disagree": 1, "too_close_to_tell": 2}}, "PBEsol against r²SCAN": {"on_each_member's_sign": {"agree": 5, "disagree": 0}, "on_each_pair's_order": {"agree": 9, "disagree": 0, "too_close_to_tell": 1}, "mean_difference": -0.052, "mean_absolute_difference_as_percent_of_the_mean_size": 12.5, "mean_absolute_difference_in_changes_between_members_as_percent_of_their_mean_size": 38.9}, "LAK against r²SCAN": {"on_each_member's_sign": {"agree": 5, "disagree": 0}, "on_each_pair's_order": {"agree": 8, "disagree": 0, "too_close_to_tell": 2}, "mean_difference": 0.026, "mean_absolute_difference_as_percent_of_the_mean_size": 5.6, "mean_absolute_difference_in_changes_between_members_as_percent_of_their_mean_size": 14.1}, "HSE06 against r²SCAN": {"on_each_member's_sign": {"agree": 5, "disagree": 0}, "on_each_pair's_order": {"agree": 7, "disagree": 1, "too_close_to_tell": 2}, "mean_difference": 0.002, "mean_absolute_difference_as_percent_of_the_mean_size": 9.5, "mean_absolute_difference_in_changes_between_members_as_percent_of_their_mean_size": 26.5}, "r²SCAN with spin–orbit coupling against r²SCAN": {"on_each_member's_sign": {"agree": 5, "disagree": 0}, "on_each_pair's_order": {"agree": 9, "disagree": 0, "too_close_to_tell": 1}, "mean_difference": -0.1, "mean_absolute_difference_as_percent_of_the_mean_size": 16.4, "mean_absolute_difference_in_changes_between_members_as_percent_of_their_mean_size": 38.4}}}]}